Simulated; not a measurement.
{"step": "Si–Si + H₂ → Si–H + H–Si", "site": "one of the stack's own Si–Si bonds", "place": "0.7 Å into the Si₀.₂₅Ge₀.₇₅ from interface 2, relaxed Si₀.₂₅Ge₀.₇₅(001) under SiO₂", "stack": "SiO₂ on relaxed Si₀.₂₅Ge₀.₇₅(001)", "series": ["the reactions of one bond (at Si2–Si7, one of the stack's own Si–Si bonds) in a stack of SiO₂ on relaxed Si₀.₂₅Ge₀.₇₅(001), by the reagent"], "model": "The clean cell has 212 atoms and is 11.2 × 11.2 Å in the plane. It repeats 18 Å of Si₀.₂₅Ge₀.₇₅ and 12 Å of amorphous SiO₂, with no vacuum. In the plane the Si₀.₂₅Ge₀.₇₅ has r²SCAN's lattice constant (a = 5.611 Å). The alloy is ordered, but its atoms that bond to the film's anions are all Si, and those that bear H are Ge. Its band edges are those of a 16-atom cell of another order, which in r²SCAN lay within 0.06 eV (about 10% of the gap) of the mean of six random 64-atom ones. The film is one small, fully bonded network of about 2.2 g/cm³, which stands in for the glass. The channel's atoms with one, two and three bonds to O number 5, 2 and 1 at interface 1, and 4, 3 and 2 at interface 2. The cell has the bonds of a model of SiO₂ on relaxed Si₀.₅Ge₀.₅(001). That is one of 48 networks that were annealed by switching bonds under a model of springs, with four H atoms on chosen sorts of site. The learned potential PET-MAD relaxed the lowest, and r²SCAN chose among eight for a low energy, a clean gap, a small field in the channel and a usual density. The cell was aged until 47 anneals and pushes with PET-MAD proposed nothing that r²SCAN put 0.01 eV lower. r²SCAN then relaxed its atoms and its period. A real interface has many local structures, and this is only one. The alloy's order has two planes of pure Ge and two of half Ge in turn, which a trend with depth will follow.", "method": "Plane-wave PAW DFT in our DFT code, with waves that fade out about a cutoff of 510 eV and end at 561, the one k-point (¼, ¼, ¼) and 0.01 eV of Gaussian smearing. A model of springs sketched routes for this step, with its possible partners and the sides from which they meet. A learned potential followed those, and proposed 2 routes. The meta-GGA r²SCAN took a single point at each one's top, and relaxed the ends of each, with all atoms free in a fixed lattice. It ran a climbing-image nudged elastic band of five inner images on 2 of them, and the one with about the lowest top is given, with a preference for the named bonds and for low ends. The screened hybrid HSE06 then relaxed that route's ends and band again. The values in the double range-separated hybrid HISS are single points on HSE06's structures. The values in r²SCAN+rVV10 and the GGA RPBE are single points on r²SCAN's structures. The periodic images of each stage's fitted dipole are removed by this study's own model of layered dielectrics. Every functional's start, top and end were solved with a search for lower electronic states. This is one step at one site of one model, and another mechanism can be lower. The energies have no vibrations, tunnelling or temperature.", "known_errors": "Against 10 measured activation energies of H₂'s reaction with dangling bonds and of the H's loss, with zero-point terms, HSE06 was 0.35 eV off on average (16% of their size). That missed our marks, but beat predicting no change between like cases. The others' mean misses were: HISS 0.36 eV (17%), r²SCAN 0.39 eV (18%). At the Si and Ge of a channel, its barriers counted from H₂ in the gas were on average 0.33 eV too low (21%), and its energies to free an H atom 0.48 eV too high (18%). Some of the measured barriers count from H₂ dissolved in the oxide, which could move that first error by 0.1 eV (6%) either way. Those are all in Si, SiGe, SiC or SiO₂, and no other material's, passivant's or step's energy was checked. In 162 cases drawn at random, a wider search from another seed found a top over 0.1 eV lower in r²SCAN for 11, by up to 1.05 eV (65% of its barrier). In 124 cases, VASP's r²SCAN barrier on the same structures differed by 0.01 eV on average (0.9%).", "conventions": "The reaction energy is the end's less the start's. Each is this route's own local minimum, with the reactants or the products side by side, and their lowest form can lie well under it. Atoms keep their numbers in the clean stack, but for added ones and the site's own H, which follow those, and z runs across the layers. Each near atom is given in one periodic image, so a bond may cross the cell's edge. An IAO charge is an atom's charge in our DFT code's intrinsic atomic orbitals.", "bonds_in_HSE06": {"broken": ["Si2–Si7", "H213–H214"], "formed": ["Si2–H213", "Si7–H214"]}, "barrier_eV": {"HSE06": 1.69, "HISS": 1.84, "r²SCAN": 1.57, "r²SCAN+rVV10": 1.57, "RPBE": 1.56}, "reverse_barrier_eV": {"HSE06": 2.04, "HISS": 2.23, "r²SCAN": 1.96, "r²SCAN+rVV10": 1.95, "RPBE": 1.92}, "reaction_energy_eV": {"HSE06": -0.34, "HISS": -0.39, "r²SCAN": -0.39, "r²SCAN+rVV10": -0.39, "RPBE": -0.35}, "eV over the neutral site alone and H₂ in the gas": {"start": {"HSE06": 1.41, "HISS": 1.4, "r²SCAN": 1.4, "r²SCAN+rVV10": 1.3, "RPBE": 1.71}, "top": {"HSE06": 3.1, "HISS": 3.24, "r²SCAN": 2.97, "r²SCAN+rVV10": 2.87, "RPBE": 3.27}, "end": {"HSE06": 1.07, "HISS": 1.01, "r²SCAN": 1.01, "r²SCAN+rVV10": 0.92, "RPBE": 1.35}}, "agreement_of_the_functionals": {"spread_of_the_barrier": "0.28 eV, or 17% of HSE06's barrier", "all_give_the_reaction_energy_one_sign": true}, "paths": {"HSE06": {"distance_along_it_angstrom": [0.0, 0.87, 1.79, 3.19, 4.86, 6.33, 7.85], "uncorrected_energy_eV": [0.0, 0.27, 1.69, 0.36, 0.08, 0.15, -0.34], "lengths_angstrom": {"Si2–Si7": [2.46, 2.55, 2.96, 3.18, 3.5, 3.69, 3.31], "Si2–H213": [2.53, 2.25, 1.7, 1.5, 1.48, 1.45, 1.49], "Si7–H214": [2.36, 2.08, 1.69, 1.54, 1.49, 1.48, 1.5], "H213–H214": [0.75, 0.75, 1.16, 2.0, 1.91, 1.62, 1.99]}}, "r²SCAN": {"distance_along_it_angstrom": [0.0, 0.92, 1.82, 2.96, 4.33, 5.34, 6.72], "uncorrected_energy_eV": [0.0, 0.29, 1.57, 0.38, 0.17, 0.04, -0.39], "lengths_angstrom": {"Si2–Si7": [2.47, 2.57, 2.97, 3.21, 3.55, 3.77, 3.34], "Si2–H213": [2.57, 2.25, 1.7, 1.51, 1.47, 1.46, 1.49], "Si7–H214": [2.37, 2.06, 1.71, 1.55, 1.48, 1.48, 1.49], "H213–H214": [0.74, 0.75, 1.15, 1.97, 1.79, 1.56, 1.99]}}}, "hydrogen's_vibrations_in_r²SCAN": {"moving_atoms_with_all_others_held": ["H213", "H214"], "harmonic_modes_per_cm": {"start": [312, 448, 627, 674, 942, 4252], "top": ["1042i", 796, 911, 999, 1445, 1883], "end": [581, 677, 863, 1168, 2023, 2087], "H₂ in the gas": [4437]}, "zero_point_energy_to_add_eV": {"barrier": {"H": -0.076, "D": -0.054}, "top_over_H₂_in_the_gas": {"H": 0.1, "D": 0.07}, "reverse_barrier": {"H": -0.085, "D": -0.06}, "reaction_energy": {"H": 0.009, "D": 0.006}}}, "rates": {"about": "Estimates as (kT/h) exp(−barrier/kT), with any zero-point term above, and with no entropy or tunnelling. They are for atoms that already lie as at that end, so the supply of a reactant isn't in them. A barrier under 0.15 eV has none, nor has a path with no top between its ends, or an end that is held or that lies over a dip. The isotope ratio is from the harmonic partition functions of the modes above. An error of 0.1 eV is a factor of 18 at 125 °C, and of 6 at 400 °C.", "forward at 125 °C": {"log10_per_second": {"HSE06": -7.5, "HISS": -9.4, "r²SCAN": -6.0, "r²SCAN+rVV10": -6.0, "RPBE": -5.9}, "spread_in_decades": 3.5, "rate_over_that_with_D_for_every_moving_H": 2.9}, "forward at 400 °C": {"log10_per_second": {"HSE06": 1.1, "HISS": -0.1, "r²SCAN": 2.0, "r²SCAN+rVV10": 2.0, "RPBE": 2.0}, "spread_in_decades": 2.1, "rate_over_that_with_D_for_every_moving_H": 2.3}, "reverse at 125 °C": {"log10_per_second": {"HSE06": -11.8, "HISS": -14.2, "r²SCAN": -10.8, "r²SCAN+rVV10": -10.7, "RPBE": -10.3}, "spread_in_decades": 3.9, "rate_over_that_with_D_for_every_moving_H": 2.3}, "reverse at 400 °C": {"log10_per_second": {"HSE06": -1.5, "HISS": -2.9, "r²SCAN": -0.9, "r²SCAN+rVV10": -0.8, "RPBE": -0.6}, "spread_in_decades": 2.3, "rate_over_that_with_D_for_every_moving_H": 1.8}}, "electrons_in_HSE06": {"gap of Si₀.₂₅Ge₀.₇₅, eV": 0.83, "start": {"iao_charges": {"H213": 0.06, "H214": -0.03, "Si2": 0.59, "Si7": 0.49}}, "top": {"iao_charges": {"H213": -0.17, "H214": -0.01, "Si2": 0.78, "Si7": 0.55}}, "end": {"iao_charges": {"H213": -0.15, "H214": -0.16, "Si2": 0.71, "Si7": 0.67}}}, "ends_in_HSE06": {"start": [{"atom": "H213", "bonds_angstrom": {"H214": 0.746}}, {"atom": "H214", "bonds_angstrom": {"H213": 0.746}}, {"atom": "Si2", "bonds_angstrom": {"O168": 1.658, "Ge12": 2.422, "Ge13": 2.443, "Si7": 2.458}, "bond_angles_degrees": [104.9, 106.1, 109.0, 109.3, 110.5, 116.4]}, {"atom": "Si7", "bonds_angstrom": {"O180": 1.689, "Ge16": 2.355, "Si15": 2.359, "Si2": 2.458}, "bond_angles_degrees": [102.3, 102.7, 105.0, 108.4, 110.5, 127.3]}], "end": [{"atom": "H213", "bonds_angstrom": {"Si2": 1.491}}, {"atom": "H214", "bonds_angstrom": {"Si7": 1.499}}, {"atom": "Si2", "bonds_angstrom": {"H213": 1.491, "O168": 1.661, "Ge12": 2.406, "Ge13": 2.468}, "bond_angles_degrees": [94.3, 96.1, 105.4, 109.8, 126.2, 126.4]}, {"atom": "Si7", "bonds_angstrom": {"H214": 1.499, "O180": 1.663, "Ge16": 2.304, "Si15": 2.333}, "bond_angles_degrees": [89.1, 92.8, 111.6, 112.3, 112.8, 128.4]}]}, "near_atoms_in_HSE06_angstrom": {"start": {"H214": [0.55, -0.96, -0.21], "H213": [0.45, -1.5, -0.71], "Si2": [-1.52, -0.18, 0.16], "Si7": [0.39, 1.37, 0.16], "O180": [1.2, 1.22, -1.32], "O168": [-1.75, -0.62, -1.42], "Si126": [1.8, -0.1, -2.09], "O157": [2.6, -1.07, -1.03], "Ge13": [-0.76, -2.12, 1.43], "O161": [0.53, -0.77, -2.83], "Ge16": [2.02, 0.67, 1.71], "Si138": [-1.06, -0.41, -2.87], "Ge21": [0.69, -0.85, 3.0], "Si6": [3.44, -0.48, 0.25], "H112": [0.99, -3.28, -1.22], "Si15": [-0.43, 3.35, 1.15], "Ge12": [-3.42, 0.83, 1.28], "O194": [-1.34, 1.13, -3.3], "Ge5": [0.3, -3.88, 0.01], "Ge20": [-2.01, 2.25, 2.71], "O148": [2.91, 0.14, -3.24], "Ge31": [-0.74, 0.73, 4.2], "O111": [-0.96, 4.25, -0.12], "O163": [4.39, 0.67, -0.38], "O202": [-1.65, -1.4, -3.99], "H109": [-3.58, 3.53, -0.54], "Ge3": [-4.6, 2.49, -0.07]}, "top, those over 0.1 Å from the start": {"H214": [0.0, 0.0, 0.0], "H213": [-0.04, -1.08, -0.43], "Si2": [-1.53, -0.46, 0.1], "Si7": [0.62, 1.56, 0.21], "O180": [1.28, 1.35, -1.31], "O168": [-1.98, -0.53, -1.48], "Si126": [1.72, -0.08, -2.01], "O157": [2.35, -1.07, -0.86], "Ge13": [-0.69, -2.2, 1.46], "O161": [0.41, -0.68, -2.75], "Ge16": [2.13, 0.73, 1.79], "Si138": [-1.17, -0.35, -2.88], "O148": [2.87, 0.03, -3.14], "O163": [4.32, 0.59, -0.48]}, "end, those over 0.1 Å from the start": {"H214": [-0.22, 0.66, 0.93], "H213": [-1.34, 0.99, -0.68], "Si2": [-1.87, -0.29, -0.11], "Si7": [0.79, 1.62, 0.37], "O180": [1.18, 1.25, -1.2], "O168": [-2.17, -1.03, -1.57], "Si126": [1.63, -0.17, -1.88], "O157": [2.26, -1.1, -0.68], "Ge13": [-0.6, -1.94, 1.21], "O161": [0.31, -0.84, -2.53], "Ge16": [2.33, 0.82, 1.89], "Si138": [-1.26, -0.58, -2.85], "Ge21": [0.77, -0.72, 2.92], "Si6": [3.41, -0.52, 0.35], "H112": [1.14, -3.32, -1.38], "Si15": [-0.37, 3.47, 1.19], "O194": [-1.51, 0.98, -3.25], "Ge5": [0.4, -3.79, -0.13], "O148": [2.76, -0.08, -3.04], "Ge31": [-0.69, 0.8, 4.15], "O111": [-0.84, 4.31, -0.14], "O163": [4.31, 0.51, -0.52], "O202": [-1.7, -1.51, -4.11], "H109": [-3.61, 3.41, -0.65]}}, "other_routes_in_r²SCAN": ["Its top lies 0.79 eV under the given one's, and in it Si7–H213 also forms."], "run_times": ["r²SCAN relaxation in our DFT code (212 atoms): 55 s on 16 vCPUs (AMD EPYC).", "r²SCAN single point with a search for lower states in our DFT code, 4 runs (212 to 214 atoms): 140 to 346 s each on 16 vCPUs (AMD EPYC, AMD EPYC 9755, Intel Xeon).", "sketches of the reaction's routes from a model of springs: 5 s on 2 vCPUs (AMD EPYC).", "searches for saddles and their ends with a learned potential, and not DFT (214 atoms): 33 s on one shared H100.", "r²SCAN single point in our DFT code, 2 runs (214 atoms): 67 to 88 s each on 16 vCPUs (Intel Xeon, Intel Xeon 6975P-C).", "r²SCAN relaxation of a reaction's end in our DFT code, 4 runs (214 atoms): 206 to 377 s each on 16 vCPUs (AMD EPYC 9755, Intel Xeon).", "r²SCAN elastic band in our DFT code, 2 runs (214 atoms): 1,104 to 1,531 s each on 16 vCPUs (AMD EPYC, Intel Xeon).", "HSE06 relaxation in our DFT code (212 atoms): 328 s on 16 vCPUs (AMD EPYC).", "HSE06 single point with a search for lower states in our DFT code (212 atoms): 38 s on one H200.", "HSE06 relaxation of a reaction's end in our DFT code, 2 runs (214 atoms): 293 to 565 s each on 16 vCPUs (Intel Xeon).", "HSE06 elastic band in our DFT code (214 atoms): 3,154 s on 32 vCPUs (Intel Xeon).", "HSE06 single point with a search for lower states in our DFT code, 3 runs (214 atoms): 691 to 2,166 s each on 32 vCPUs (AMD EPYC, AMD EPYC 9755, Intel Xeon).", "HISS single point with a search for lower states in our DFT code, 3 runs (214 atoms): 690 to 1,543 s each on 32 vCPUs (AMD EPYC, AMD EPYC 9755).", "HISS single point with a search for lower states in our DFT code (212 atoms): 64 s on one H100.", "RPBE single point with a search for lower states in our DFT code, 4 runs (212 to 214 atoms): 89 to 254 s each on 16 vCPUs (AMD EPYC, Intel Xeon).", "r²SCAN+rVV10 single point with a search for lower states in our DFT code, 4 runs (212 to 214 atoms): 110 to 693 s each on 16 vCPUs (AMD EPYC, Intel Xeon).", "r²SCAN displacements of hydrogen in our DFT code, 3 runs (214 atoms): 410 to 1,142 s each on 16 vCPUs (Intel Xeon)."]}